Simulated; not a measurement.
{"formula": "MnFeCoGe", "space_group": "F-43m", "property": "Bader charges", "method": {"name": "r²SCAN, with Bader's analysis of the density", "program": "our DFT code", "known_error": "In our tests on over 100 crystals, our DFT code's and VASP's mean charges of an element differed by 0.01 e in the median, and by about 0.3 e at most, in perchlorates, where our DFT code's match a calculation with all the electrons."}, "notes": ["A Bader charge is not an oxidation state: in a salt it's usually smaller, and in an alloy it also counts how the atoms share the space.", "Our own script averages the atoms' charges, and gives any maximum of the density on a bond between two like atoms of a non-metal or metalloid to those atoms.", "Electrons between the atoms, as in an electride, count as an atom's unless the density has a maximum there.", "The remaining notes are on the crystal's structure and ground state.", "r²SCAN puts the magnetic metals Cr, Fe and Co too low in energy beside many of their compounds, so one that has been made can seem unstable, most of all where that element is among its competing phases.", "r²SCAN can give a metal moments that are too large, or that the real one lacks, and can choose the wrong order."], "values": {"mean_charges_e": {"Mn": 0.37, "Fe": 0.16, "Co": -0.16, "Ge": -0.37}, "mean_basin_volumes_Å3": {"Mn": 10.8, "Fe": 11.3, "Co": 11.7, "Ge": 14.7}}, "structure": {"cell": {"a": 5.789}, "sites": [["Mn", "4a", 0, 0, 0], ["Fe", "4c", 0.25, 0.25, 0.25], ["Co", "4b", 0.5, 0.5, 0.5], ["Ge", "4d", 0.75, 0.75, 0.75]], "relaxed_in": "r²SCAN", "starting_structure": "a calculated one from the Open Quantum Materials Database"}, "ground_state": {"method": "r²SCAN", "program": "our DFT code", "energy_above_hull_meV_per_atom": 158, "magnetic_order": "ferromagnetic"}, "notes_on_the_results": {"notes": ["The remaining notes are on the crystal's structure and ground state.", "Another structure of this formula, one from the Materials Project in space group F-43m too but with its atoms arranged differently, lies 30 meV per atom below the crystal."]}, "run_times": {"this_property": ["Our DFT code, r²SCAN single point with Bader charges (4 atoms, 16×16×16 k-mesh, spin-polarised): 86 s on 4 vCPUs (Intel Xeon)."]}}